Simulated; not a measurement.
{"formula": "Pr2SmN3", "space_group": "P-3m1", "property": "band gap", "method": {"name": "HSE06, without phonons or spin–orbit coupling", "program": "our DFT code", "known_error": "In our tests on six semiconductors with 4f electrons in the core, HSE06's gap was narrower than the measured one, mostly an edge of absorption, by 0.35 eV on average and by up to 0.6."}, "notes": ["Real 4f levels can lie within the gap, and absorb light below it.", "The remaining notes are on the crystal's structure and ground state.", "Pr and Sm are calculated as trivalent, with their 4f electrons held in the core, so those moments and levels are left out. Their PAW files are pslibrary's, regenerated with an added f projector that was set by agreement with VASP.", "Sm's empty 4f level may really lie below the conduction band, and narrow the gap."], "structure": {"cell": {"a": 3.649, "c": 8.944}, "sites": [["Pr", "2d", "1/3", "2/3", 0.3305], ["Sm", "1a", 0, 0, 0], ["N", "1b", 0, 0, 0.5], ["N", "2d", "1/3", "2/3", 0.8393]], "relaxed_in": "r²SCAN", "starting_structure": "a calculated one from the Open Quantum Materials Database"}, "values": {"band_gap_eV": 0.56, "gap_type": "indirect", "valence_top_at": "Γ", "conduction_bottom_at": "M", "least_direct_gap_eV": 0.69, "least_direct_gap_at": "M"}, "ground_state": {"method": "r²SCAN", "program": "our DFT code", "energy_above_hull_meV_per_atom": 7, "band_gap_eV": 0.11, "magnetic_order_without_4f_moments": "none"}, "run_times": {"this_property": ["Our DFT code, HSE06 single point with band energies, 2 runs (6 atoms, 144 k-points): 24 s (bands at 1 k-point) and 78 s (bands at 6 k-points) on 16 vCPUs."]}}